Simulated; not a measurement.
{"formula": "LiTaSiO5", "space_group": "P2_1/c", "property": "relaxed structure and formation energy", "method": {"name": "r²SCAN", "program": "dft", "known_error": "On oxides and halides in our tests, it missed measured formation enthalpies by 0.07 eV per atom and volumes by 1% on average. Its competing phases and elements may have used one too. Put on one zero, their energies agreed within 0.13 meV per atom in nine of ten, but about one magnetic run in fifty ended in another state."}, "notes": ["A learned potential took the relaxation's first steps, and DFT finished it. No distortion of lower symmetry was looked for, except any that an order of spins or orbitals brings, so the crystal may be unstable against one.", "The values with spin–orbit coupling rest on a further run, with no atom moved. All the others leave it out.", "The hull is built from a list of measured and predicted phases of these elements, in the same method. Most of those were relaxed by a learned potential and then loosely by DFT, which in a few left the potential's cell as it was.", "In our tests the cohesive energies of 22 transition metals missed by 0.4 eV per atom on average, and a compound carries its elements' errors in proportion.", "A label such as O1 counts that element's sites, in the structure's order.", "The formation energy is relative to bcc Li, bcc Ta, diamond Si and O₂ molecules.", "Our list of phases has no other structure of this formula, so none was compared.", "In a wide-gap oxide of Ti, V, Nb, Ta, Mo or W, the gap in r²SCAN is typically 0 to 15% below the measured edge of absorption, by our tests."], "values": {"formation_energy_eV_per_atom": -2.986, "energy_above_hull_meV_per_atom": 0, "cohesive_energy_eV_per_atom": 6.54, "band_gap_eV": 4.42, "gap_is_direct": true, "least_direct_gap_eV": 4.42, "density_g_per_cm3": 5.15, "volume_Å3_per_atom": 11.94, "magnetic_order": "none", "formation_energy_with_spin_orbit_eV_per_atom": -2.984, "band_gap_with_spin_orbit_eV": 4.37, "least_direct_gap_with_spin_orbit_eV": 4.37, "dimensions_of_bonding": 3, "is_polar": false, "nearest_neighbours_Å": {"Si–O": 1.62, "Ta–O": 1.89, "Li–O": 1.93}, "neighbours": {"Li": "4 O (1 at 1.93, 1 at 2.00 and 2 at 2.02 Å) [LiO₄, with angles of 77 to 135°]", "Ta": "6 O at 1.89 to 2.04 Å [TaO₆ octahedron, angles 81 to 95°]", "Si": "4 O (1 at 1.62 and 3 at 1.63 Å) [SiO₄ tetrahedron, angles 101 to 113°]", "O1, O4 and O5": "1 Si at 1.62 to 1.63 Å, 1 Ta at 1.99 to 2.03 Å and 1 Li at 2.00 to 2.02 Å", "O2": "1 Si at 1.63 Å and 1 Ta at 1.93 Å (Si–O–Ta 147°)", "O3": "2 Ta at 1.89 and 2.04 Å and 1 Li at 1.93 Å"}, "shortest_distances_of_other_pairs_Å": {"Li–Si": 2.59, "Li–Ta": 2.99, "Ta–Si": 3.4, "Li–Li": 3.56, "Ta–Ta": 3.74}, "lowest_mixture_of_other_formulas": [{"formula": "LiTaO3", "space_group": "R3c", "share_of_atoms": 0.625, "formation_energy_eV_per_atom": -2.946, "structure_is_from": "the Materials Project"}, {"formula": "SiO2", "space_group": "P3_221", "share_of_atoms": 0.375, "formation_energy_eV_per_atom": -3.021, "structure_is_from": "the Materials Project"}], "energy_above_that_mixture_meV_per_atom": -12}, "measured": ["Measured at an unlisted temperature: a = 7.396 Å, b = 7.930 Å, c = 7.444 Å and β = 119.18° (Kristallografiya 37, 1424, 1992; COD 1534486). The relaxed volume is 0.2% larger. In the measured cell, the relaxed fractional coordinates put every atom within 0.05 Å of its measured place.", "Measured: volume 11.91 Å³/atom (diffraction)."], "structure": {"cell": {"a": 7.445, "b": 7.885, "c": 7.471, "beta": 119.45}, "sites": [["Li", "4e", 0.2509, 0.0672, 0.3081], ["Ta", "4e", 0.2484, 0.7395, 0.5083], ["Si", "4e", 0.2495, 0.11, 0.741], ["O", "4e", 0.0573, 0.2425, 0.6466], ["O", "4e", 0.2357, 0.5119, 0.4092], ["O", "4e", 0.2512, 0.6719, 0.7526], ["O", "4e", 0.258, 0.5079, 0.0671], ["O", "4e", 0.4446, 0.2386, 0.8525]], "relaxed_in": "r²SCAN", "before_relaxation": {"source": "a measured one from the Crystallography Open Database", "space_group": "P2_1/c", "cell": {"a": 7.396, "b": 7.93, "c": 7.444, "beta": 119.18}, "sites": [["Li", "4e", 0.248, 0.066, 0.302], ["Ta", "4e", 0.2482, 0.7401, 0.5094], ["Si", "4e", 0.2495, 0.1079, 0.7432], ["O", "4e", 0.0576, 0.2396, 0.6431], ["O", "4e", 0.2312, 0.5133, 0.4111], ["O", "4e", 0.2507, 0.6714, 0.7517], ["O", "4e", 0.2608, 0.5116, 0.0722], ["O", "4e", 0.4449, 0.2343, 0.8574]]}}, "notes_on_the_results": {"notes": ["Through its 4 O, Li shares edges with 1 Ta and 1 Si, and corners with 3 Ta and 1 Si. Through its 6 O, Ta shares an edge with 1 Li, and corners with 3 Li, 2 Ta (Ta–O–Ta 144°) and 4 Si. Through its 4 O, Si shares an edge with 1 Li, and corners with 1 Li and 4 Ta.", "The relaxed crystal is itself among the listed phases, one from the Materials Project, and the Materials Project or the COD lists a sample in its space group.", "No moments survive from a start with parallel spins.", "The band gap is direct, at the zone-boundary point k = (0.5, 0.5, 0). Here k is in the reciprocal axes of the conventional cell."]}, "run_times": {"relaxation_and_ground_state": ["The learned potential PET-MAD, first guess at the structure, which DFT may not use (32 atoms): 13 s on 4 vCPUs (Intel Xeon).", "r²SCAN single point, 2 runs (32 atoms): 14 s (5×5×5 k-mesh) and 15 s (3×3×3 k-mesh, spin-polarised) on 16 vCPUs (AMD EPYC).", "r²SCAN single point (32 atoms, 16 k-points): 13 s on 4 vCPUs (AMD EPYC).", "r²SCAN relaxation (32 atoms, 3×3×3 k-mesh, 7 steps): 12 s on 16 vCPUs (AMD EPYC).", "r²SCAN single point with band energies, 2 runs (32 atoms, 3×3×3 k-mesh): 8 s (bands at 19 k-points) and 15 s (bands at 76 k-points) on 16 vCPUs (AMD EPYC).", "r²SCAN+SOC single point with band energies (32 atoms, 16 k-points, bands at 14 k-points): 21 s on 16 vCPUs (AMD EPYC).", "Together these used 24 vCPU-minutes."]}}